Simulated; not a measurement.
{"material": "amorphous Si₈₇Al₁₃ oxynitride with 76% N", "family": "silicate glasses and oxynitrides", "design": {"base": "Si", "second": "Al", "second_percent": 13, "third": null, "third_percent": 0, "fourth": null, "fourth_percent": 0, "nitrogen": 76}, "nominal_atomic_percent": {"Al": 5.41, "N": 44.36, "O": 14.01, "Si": 36.22}, "method": "One cell of this glass, which learned potentials quenched from the melt and DFT then relaxed. One cell's values scatter about the glass's. Springs kept the hot anions from pairing. So fast a quench leaves more disorder than a real glass has, and the composition may really crystallise or unmix. VASP then calculated the cells in r²SCAN+rVV10 at one k-point, without spin. A cell counts as relaxed if no force is over 0.15 eV/Å. A learned potential proposes how the ions follow a strain or a field, and directions in which it slides are pinned. That can leave one cell's modulus a fifth too high. The moduli are Voigt's averages, an upper bound. Neighbours are counted within 1.32 times the cation's usual distance to its three nearest anions, and their means are over the cations. The mean bond length averages each kind of bond's median. The formation energy is from the elements' crystals and molecules, whose runs had their own cutoff and k-meshes, with no correction. The electrons' responses are plain r²SCAN's. The spectrum is of independent electrons on a finer mesh, with the empty bands raised by HSE06's shift. Tauc's line is fitted where α is 30,000 to 200,000 per cm, and no gap is given where it ends well below the cells' lowest transitions. The index is at 633 nm, from ε∞ in a finite field, with that spectrum's dispersion.", "check_against_measurements": {"summary": "Against measurements on dense films and bulk glasses of oxides and oxynitrides, this method's mean error, and its root-mean-square error in a change, were: density 1% low and 5% (45 cases); Young's modulus 18% low and 21% (29 cases); index 1% high and 3% (34 cases); dielectric constant κ 3% low and 37% (76 cases); Tauc gap 13% low and 23% (31 cases, and 1 with no value). Over amorphous materials of all sorts, they were 1% high and 2% for 50 bond lengths, and 1% high and 13% for 53 coordination numbers. No formation energy or thermal conductivity was compared.", "properties": {"density": {"bar": "met", "least_change_taken_as_resolved": "12%"}, "Young's modulus": {"bar": "missed, with an error in a change of 21% (23% among films), against a bar of 11% and 64% for predicting no change", "least_change_taken_as_resolved": "26%"}, "refractive index": {"bar": "missed, with an error in a change of 4.1% among films, against a bar of 3.5% and 19% for predicting no change", "least_change_taken_as_resolved": "7%"}, "dielectric constant κ": {"bar": "missed, with an error in a change of 37% (45% among films), against a bar of 15% and 90% for predicting no change", "least_change_taken_as_resolved": "57%"}, "Tauc gap": {"bar": "missed, with an error in a change of 23%, against a bar of 9% and 39% for predicting no change", "least_change_taken_as_resolved": "26%"}, "mean bond length": {"bar": "missed, with an error in a change of 2.7% among films, against a bar of 2% and 22% for predicting no change", "least_change_taken_as_resolved": "4%"}, "mean coordination number": {"bar": "missed, with an error in a change of 13% (15% among films), against a bar of 10% and 69% for predicting no change", "least_change_taken_as_resolved": "17%"}}}, "atoms_in_the_cell": {"Al": 6, "N": 44, "O": 15, "Si": 36}, "density_g_per_cm3": 2.889, "youngs_modulus_gpa": 208.2, "mean_coordination": 4.048, "mean_bond_length_angstrom": 1.741, "formation_energy_ev_per_atom": -1.529, "static_dielectric_constant": 7.211, "refractive_index": 1.896, "tauc_gap_ev": 4.912, "bulk_modulus_gpa": 145.746, "shear_modulus_gpa": 82.494, "electronic_dielectric_constant": 3.51, "hse06_gap_between_levels_at_gamma_ev": 4.633, "failures": [], "structure_from_the_learned_potential": {"cubic_cell_side_angstrom": 10.536, "positions_angstrom": {"Al": [[7.931, 10.429, 5.75], [9.775, 1.761, 7.086], [6.663, 9.985, 0.462], [2.921, 1.39, 9.864], [3.047, 5.826, 1.254], [7.418, 3.361, 8.297]], "N": [[1.51, 6.81, 1.183], [0.931, 1.556, 6.284], [8.56, 1.69, 5.665], [3.271, 0.744, 8.189], [1.695, 6.953, 6.177], [7.012, 3.495, 4.908], [8.248, 0.146, 7.657], [10.182, 8.096, 4.7], [2.717, 3.958, 1.285], [6.392, 0.806, 4.584], [3.632, 5.742, 7.705], [1.56, 2.852, 3.884], [6.566, 4.898, 7.98], [0.03, 9.008, 2.108], [4.894, 9.763, 6.214], [4.015, 6.563, 10.349], [5.556, 3.535, 0.982], [6.943, 0.946, 1.56], [0.465, 4.845, 10.117], [4.35, 9.765, 3.344], [7.801, 8.693, 0.956], [1.778, 2.859, 9.358], [1.576, 7.279, 8.94], [3.913, 1.308, 1.129], [3.325, 1.344, 4.872], [7.984, 3.812, 1.031], [0.853, 4.793, 7.278], [10.495, 2.316, 0.69], [9.808, 4.162, 5.005], [4.224, 6.912, 2.317], [6.584, 6.367, 0.719], [6.282, 2.015, 7.334], [0.159, 0.771, 8.451], [9.634, 7.236, 0.116], [8.812, 6.222, 6.695], [7.612, 8.643, 5.727], [10.025, 8.602, 7.435], [5.986, 7.077, 7.05], [9.367, 3.505, 7.841], [7.38, 2.096, 9.612], [8.766, 2.244, 3.079], [4.423, 3.458, 3.454], [9.644, 10.07, 10.192], [2.019, 9.507, 7.006]], "O": [[2.86, 4.215, 5.665], [5.139, 5.07, 5.501], [10.324, 4.276, 2.374], [1.677, 0.376, 0.003], [4.99, 7.639, 4.749], [1.194, 5.698, 3.943], [5.131, 9.09, 0.905], [6.495, 5.193, 3.039], [6.149, 10.302, 9.35], [7.693, 7.328, 8.991], [4.001, 8.445, 8.446], [0.735, 0.093, 4.028], [8.609, 10.192, 3.717], [2.191, 8.035, 3.612], [2.699, 9.285, 1.437]], "Si": [[5.076, 7.305, 0.886], [8.633, 3.029, 4.571], [1.578, 8.277, 1.934], [4.059, 8.051, 3.522], [6.897, 2.464, 0.624], [3.155, 3.078, 4.529], [3.338, 7.014, 8.906], [7.381, 6.379, 7.734], [4.656, 0.206, 4.758], [1.522, 1.323, 4.741], [1.122, 7.172, 4.633], [0.568, 3.894, 8.673], [6.654, 4.822, 1.453], [5.734, 4.359, 4.187], [7.632, 0.919, 3.098], [10.138, 9.519, 3.664], [0.608, 6.541, 10.287], [4.11, 2.983, 1.726], [0.215, 0.883, 10.234], [9.479, 8.826, 0.791], [9.098, 7.855, 6.11], [1.175, 8.091, 7.449], [6.796, 2.077, 5.778], [5.912, 8.312, 5.951], [6.912, 0.889, 8.495], [2.321, 5.376, 6.68], [9.555, 9.932, 8.452], [1.651, 0.606, 7.508], [5.223, 5.55, 7.063], [0.528, 4.22, 3.819], [3.984, 10.225, 1.701], [9.79, 4.77, 6.64], [7.902, 7.231, 0.058], [1.316, 3.526, 0.364], [3.687, 9.743, 7.518], [9.374, 3.129, 1.702]]}}, "structure_relaxed_by_dft": {"cubic_cell_side_angstrom": 10.526, "positions_angstrom": {"Al": [[7.915, 10.417, 5.729], [9.758, 1.752, 7.081], [6.636, 9.979, 0.466], [2.928, 1.396, 9.855], [3.039, 5.823, 1.255], [7.408, 3.351, 8.288]], "N": [[1.5, 6.8, 1.189], [0.911, 1.541, 6.267], [8.549, 1.69, 5.656], [3.268, 0.742, 8.187], [1.689, 6.948, 6.174], [7.006, 3.493, 4.896], [8.245, 0.149, 7.642], [10.175, 8.087, 4.692], [2.71, 3.958, 1.289], [6.389, 0.794, 4.575], [3.625, 5.733, 7.703], [1.566, 2.85, 3.872], [6.561, 4.891, 7.981], [0.025, 8.999, 2.103], [4.894, 9.756, 6.217], [4.007, 6.553, 10.345], [5.548, 3.535, 0.98], [6.933, 0.95, 1.554], [0.476, 4.845, 10.097], [4.341, 9.757, 3.345], [7.785, 8.693, 0.959], [1.778, 2.853, 9.354], [1.57, 7.274, 8.934], [3.914, 1.309, 1.121], [3.328, 1.346, 4.872], [7.982, 3.813, 1.019], [0.855, 4.775, 7.263], [10.487, 2.312, 0.692], [9.802, 4.156, 4.996], [4.219, 6.899, 2.321], [6.577, 6.364, 0.711], [6.281, 2.014, 7.324], [0.165, 0.773, 8.446], [9.619, 7.229, 0.123], [8.807, 6.215, 6.696], [7.603, 8.632, 5.721], [10.018, 8.602, 7.421], [5.981, 7.066, 7.044], [9.354, 3.501, 7.836], [7.372, 2.086, 9.602], [8.763, 2.239, 3.07], [4.424, 3.454, 3.449], [9.649, 10.057, 10.185], [2.024, 9.5, 6.997]], "O": [[2.858, 4.212, 5.657], [5.135, 5.064, 5.502], [10.314, 4.279, 2.366], [1.686, 0.384, 0.013], [4.962, 7.63, 4.764], [1.21, 5.69, 3.942], [5.111, 9.073, 0.904], [6.486, 5.192, 3.028], [6.137, 10.287, 9.339], [7.685, 7.33, 8.981], [4.002, 8.434, 8.443], [0.746, 0.086, 4.019], [8.605, 10.185, 3.706], [2.191, 8.021, 3.607], [2.688, 9.28, 1.442]], "Si": [[5.067, 7.291, 0.89], [8.626, 3.027, 4.561], [1.57, 8.268, 1.935], [4.056, 8.042, 3.519], [6.888, 2.464, 0.618], [3.156, 3.077, 4.522], [3.332, 7.004, 8.903], [7.372, 6.372, 7.729], [4.654, 0.205, 4.761], [1.527, 1.324, 4.731], [1.12, 7.163, 4.629], [0.572, 3.886, 8.661], [6.649, 4.82, 1.442], [5.732, 4.36, 4.183], [7.619, 0.922, 3.094], [10.131, 9.508, 3.656], [0.605, 6.539, 10.28], [4.103, 2.983, 1.72], [0.22, 0.88, 10.23], [9.459, 8.822, 0.794], [9.089, 7.846, 6.104], [1.174, 8.089, 7.439], [6.789, 2.076, 5.767], [5.905, 8.303, 5.951], [6.904, 0.883, 8.481], [2.319, 5.374, 6.671], [9.549, 9.925, 8.445], [1.651, 0.612, 7.492], [5.216, 5.541, 7.066], [0.53, 4.218, 3.81], [3.972, 10.216, 1.705], [9.778, 4.761, 6.632], [7.892, 7.232, 0.059], [1.308, 3.526, 0.37], [3.69, 9.734, 7.517], [9.366, 3.127, 1.698]]}}, "run_times": ["melt and quench on the learned potential PET-MAD-S 1.6 (with VASP's single points, to correct its pressure), 6 runs (101 to 103 atoms): 3,566 to 6,379 s each on 4 vCPUs (AMD EPYC).", "r²SCAN+rVV10 relaxation in VASP, 6 runs (101 to 103 atoms): 154 to 390 s each on 16 vCPUs (AMD EPYC, Intel Xeon).", "r²SCAN response to a field in VASP, 4 runs (101 to 103 atoms): 446 to 897 s each on 16 vCPUs (AMD EPYC, Intel Xeon).", "r²SCAN+rVV10 force constants in VASP, 4 runs (101 to 103 atoms): 483 to 638 s each on 16 vCPUs (AMD EPYC).", "r²SCAN+rVV10 elastic constants in VASP, 6 runs (101 to 103 atoms): 536 to 783 s each on 16 vCPUs (AMD EPYC, Intel Xeon).", "HSE06 levels in VASP, 4 runs (101 to 103 atoms): 85 to 126 s each on 16 vCPUs (AMD EPYC, Intel Xeon).", "r²SCAN optical spectrum in VASP, 4 runs (101 to 103 atoms): 316 to 543 s each on 16 vCPUs (AMD EPYC, Intel Xeon)."]}